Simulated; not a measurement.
{"formula": "Mn3Sn", "space_group": "P6_3/mmc", "property": "the elastic constants, and the bulk, shear and Young's moduli", "method": {"name": "small strains, starting from the crystal as relaxed in rev-vdW-DF2", "program": "VASP 6.6.1", "run_in": "rev-vdW-DF2", "as_run": ["VASP strained the relaxed crystal, in rev-vdW-DF2."], "in_general": "The cell is strained slightly along each independent direction, its atoms are relaxed, and the elastic constants are read from the stresses, in the ground state's own method and magnetic order. The moduli are Hill's means for a dense polycrystal at 0 K. They say how a perfect crystal gives at first, and nothing of when it yields or breaks. Our DFT code, VASP or ABINIT gives the forces and stresses, and our own scripts fit the constants to them. Outside our DFT code they also relax the atoms, and they correct VASP's stress for its cutoff.", "caveats": ["Real crystals have a little extra Mn on the Sn sites. This is the ideal Mn₃Sn."]}, "notes": ["VASP strained the relaxed crystal, in rev-vdW-DF2."], "structure": {"cell": {"a": 5.449, "c": 4.335}, "sites": [["Mn", "6h", 0.8459, 0.6918, 0.25], ["Sn", "2c", "1/3", "2/3", 0.25]], "relaxed_in": "rev-vdW-DF2", "starting_structure": "a measured one from the Crystallography Open Database"}, "values": {"bulk_modulus_in_GPa": 123, "shear_modulus_in_GPa": 54, "Young's_modulus_in_GPa": 141}, "notes_on_the_results": {"notes": ["Elastic constants in GPa (atoms relaxed under strains of about 2%, x along a and y in the plane of a and b, averaged over magnetic domains): C₁₁ = 223, C₁₂ = 90.2, C₁₃ = 60.9, C₃₃ = 241, C₄₄ = 33.4.", "A polycrystal, by Hill's mean: bulk modulus 123 GPa, shear modulus 54.0 GPa, Young's modulus 141 GPa, Poisson's ratio 0.31."]}, "run_times": {"this_calculation": ["The learned potential PET-OMat, finite-difference Hessian to precondition DFT's relaxation, 7 runs (16 atoms): 9 to 13 s each on 4 vCPUs, summing to 75 s.", "VASP, rev-vdW-DF2 relaxation in a fixed cell for the elastic constants, 7 runs (16 atoms, 858 k-points, spin-polarised): from 48 min (2 steps) to 4.8 h (8 steps) on 32 vCPUs, summing to 24 h.", "Together these used 763 vCPU-hours."]}}